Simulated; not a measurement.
{"formula": "Ni4Sn3Sb9", "space_group": "Cm", "property": "Mössbauer parameters", "of": {"nucleus": "121Sb"}, "method": {"name": "r²SCAN", "program": "dft", "known_error": "In our tests its isomer shifts missed 16 measured ones by 0.5 mm/s on average, and its quadrupole couplings missed 83 measured ones of various elements, three of them Sb's, by 10% in the median."}, "notes": ["The parameters are for atoms at rest. Velocities are for the γ ray of 37.13 keV. The coupling is eQVzz, for the ground level's tabulated quadrupole moment Q of −543 mb (Stone, IAEA, INDC(NDS)-0833, 2021). A site's number counts its element's sites in the structure's order.", "The isomer shift is against InSb, from the density at the nucleus by a straight line that is fitted to the measured shifts of 16 sites. In our tests that line put InSb itself at +0.47 mm/s, and not at zero. How well it ranks similar crystals hasn't been tested.", "Spin–orbit coupling is left out, which can move the gradients at and beside Sn and Sb. In our tests it moved some heavy elements' by next to nothing, and Bi's in Bi₂Se₃ by over half.", "The remaining notes are on the crystal's structure and ground state.", "r²SCAN puts grey tin, the reference for Sn, about 0.1 eV per atom too far below white tin, the metal (against the real difference in Mehl et al., arXiv:2010.07168). So a metal's formation energy can be about 0.1 eV too high for each Sn atom, as our fit to measured intermetallics also finds, with a wide scatter. That changes its energy above the hull only where elemental Sn is a competing phase."], "values": {"sites": {"Sb1": {"isomer_shift_mm_per_s": -0.67, "quadrupole_coupling_mm_per_s": 0.52, "Vzz_1e21_V_per_m2": -1.18, "asymmetry": 0.68, "Vzz_axis": "along b"}, "Sb2": {"isomer_shift_mm_per_s": -1.23, "quadrupole_coupling_mm_per_s": 5.3, "Vzz_1e21_V_per_m2": -12.1, "asymmetry": 0.67, "Vzz_axis": "along c"}, "Sb3": {"isomer_shift_mm_per_s": -1.34, "quadrupole_coupling_mm_per_s": 5.07, "Vzz_1e21_V_per_m2": -11.6, "asymmetry": 0.72, "Vzz_axis": "at 24° to its shortest bond (to Ni)"}, "Sb4": {"isomer_shift_mm_per_s": -1.42, "quadrupole_coupling_mm_per_s": 5.19, "Vzz_1e21_V_per_m2": -11.8, "asymmetry": 0.55, "Vzz_axis": "at 25° to its shortest bond (to Ni)"}, "Sb5": {"isomer_shift_mm_per_s": -1.31, "quadrupole_coupling_mm_per_s": 5.36, "Vzz_1e21_V_per_m2": -12.2, "asymmetry": 0.6, "Vzz_axis": "along c"}}, "mean_isomer_shift_mm_per_s": -1.25}, "structure": {"cell": {"a": 12.875, "b": 9.233, "c": 9.091, "beta": 134.96}, "sites": [["Ni", "4b", 0, 0.2469, 0], ["Ni", "4b", 0.0024, 0.2503, 0.5054], ["Sn", "2a", 0.5858, 0, 0.1772], ["Sn", "2a", 0.5839, 0, 0.4915], ["Sn", "2a", 0.9148, 0, 0.5074], ["Sb", "2a", 0.9115, 0, 0.8187], ["Sb", "4b", 0.0938, 0.3369, 0.8455], ["Sb", "4b", 0.2505, 0.1582, 0.6695], ["Sb", "4b", 0.252, 0.1594, 0.3381], ["Sb", "4b", 0.4115, 0.3355, 0.1646]], "relaxed_in": "r²SCAN", "starting_structure": "a calculated one from the Materials Project"}, "ground_state": {"method": "r²SCAN", "program": "dft", "energy_above_hull_meV_per_atom": 18, "magnetic_order": "none"}, "notes_on_the_results": {"notes": ["By Löwdin's projections, Sb2's valence shell holds 1.74 s and 3.27 p electrons, of which the p orbital along the axis of Vzz holds 1.17 electrons, and the two across it 1.05 each on average; Sb4's valence shell holds 1.75 s and 3.27 p electrons, of which the p orbital along the axis of Vzz holds 1.17 electrons, and the two across it 1.05 each on average; Sb5's valence shell holds 1.75 s and 3.26 p electrons, of which the p orbital along the axis of Vzz holds 1.17 electrons, and the two across it 1.04 each on average. These counts move charge from anions to cations, so they compare only between sites with like neighbours, and to about 0.03 electron. In our tests an imbalance of under 0.2 electron followed the gradient poorly. In a few test crystals an s electron was worth about −19 mm/s of shift, and a p electron +1."]}, "run_times": {"this_property": ["r²SCAN single point with electric field gradients, 2 runs (16 atoms): 51 s (500 k-points) and 76 s (256 k-points) on 16 vCPUs.", "r²SCAN single point (16 atoms, 256 k-points): 91 s on 16 vCPUs (Intel Xeon).", "Together these used 58 vCPU-minutes."]}}